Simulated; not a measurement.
{"formula": "YAu", "space_group": "Pm-3m", "property": "relaxed structure and ground state", "method": {"name": "SCAN", "program": "VASP 6.6.1", "in_general": "The crystal is relaxed with density functional theory in VASP, a plane-wave PAW code, using SCAN, a meta-GGA functional, with spin. DFT starts from a learned potential's guess (PET-MAD or PET-OMat) where that lies near the starting structure, and from the starting structure too where the guess goes far. A few collinear magnetic orders are tried wherever a moment survives, and the relaxation keeps the starting symmetry unless such an order lowers it. All this is at 0 K, for perfectly ordered crystals, without zero-point energy, spin–orbit coupling, a Hubbard U or long-range dispersion forces. VASP gives the energies, forces and stresses, and our own optimiser moves the atoms and the cell, with the stress corrected for the finite cutoff."}, "values": {"volume_Å3_per_atom": 22.55, "density_g_per_cm3": 10.53, "formation_energy_eV_per_atom": -1.115, "band_gap_eV": 0.0, "magnetic_order": "none"}, "structure": {"cell": {"a": 3.56}, "sites": [["Y", "1a", 0, 0, 0], ["Au", "1b", 0.5, 0.5, 0.5]], "relaxed_in": "SCAN", "starting_structure": "a measured one from the Crystallography Open Database", "before_relaxation": {"space_group": "Pm-3m", "cell": {"a": 3.559}, "sites": [["Y", "1a", 0, 0, 0], ["Au", "1b", 0.5, 0.5, 0.5]]}}, "measured": ["Measured at an unlisted temperature: a = 3.559 Å (Chao et al., Journal of Applied Physics, 1963; COD 1510318). The relaxed volume is 0.1% larger."], "notes_on_the_results": {"notes": ["Relaxed YAu: space group Pm-3m, 2 atoms in the primitive cell, 22.55 Å³ per atom, 10.53 g/cm³", "Neighbours: Y has 8 Au at 3.08 Å and 6 Y at 3.56 Å. Au has 8 Y at 3.08 Å and 6 Au at 3.56 Å.", "Formation energy: −1.115 eV per atom, from hcp Y (space group P6_3/mmc, ferromagnetic in SCAN, unlike the real metal) and fcc Au (space group Fm-3m).", "Magnetism: no moments. No lower state came from starting with parallel spins.", "Band gap (SCAN): none, so it is a metal. The density of states at the Fermi level, averaged over about 0.1 eV, is 0.49 per eV per atom."]}, "run_times": {"this_calculation": ["VASP, SCAN single point, 3 runs (2 atoms, light settings): from 24 s (5×5×5 k-mesh, spin-polarised) to 46 s (864 k-points, spin-polarised) on 4 vCPUs (Intel Xeon), summing to 94 s.", "The learned potential PET-OMat, finite-difference Hessian to precondition DFT's relaxation, 2 runs (2 atoms): 7 to 8 s each on 4 vCPUs (Intel Xeon).", "VASP, SCAN relaxation, 2 runs (2 atoms, 3 steps): 95 s (11×11×11 k-mesh) and 2.4 min (2,916 k-points) on 4 vCPUs (Intel Xeon).", "VASP, SCAN single point with band energies (2 atoms, 11×11×11 k-mesh, bands at 118 k-points): 81 s on 4 vCPUs (Intel Xeon).", "Together these used 28 vCPU-minutes."]}}